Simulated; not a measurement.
{"formula": "TiO2", "space_group": "P4_2/mnm", "property": "point defect", "of": {"defect": "Ag on Ti's site"}, "method": {"name": "DD-RSH-CAM supercell at one k-point, with the atoms relaxed from where r²SCAN left them after a search in PBEsol, and corrected for its size, with r²SCAN's changes of energy in a larger supercell of 192 atoms", "program": "VASP 6.6.1, with our DFT code for the band gap and the permittivities, and pydefect 0.10.1 for the correction", "known_error": "Only four levels of V to Ni in semiconductors were checked, which were 0.5 eV from measured ones on average and up to 1.2; those tests had no larger supercell, no relaxation in the hybrid and no 4d or 5d guest. This method failed a later check on impurities of many sorts, though it would have passed without the cases in Ge. It missed 6 of 24 measured levels, and we allowed at most a fifth. With each missed one put at a band edge, it was off by 19% of the gap on average, and a guess of mid-gap by 28%. That leaves out 82 more, which it hadn't settled or hadn't been run for. Of the 17 in hosts other than Ge it missed 3, and was off by 14%, against that guess's 25%."}, "notes": ["Charges from +1 to −3 were calculated, in a supercell of 78 atoms whose images lie 9.7 Å apart. There, at one mean-value k-point, away from Γ, VASP relaxed 22 defect structures with PBEsol, and then, with r²SCAN, the best at each charge that the defect held. A relaxation stops, often at its first step in the second functional, once it is predicted to gain under 4 meV more in the first or 8 meV in the second, and that gain is counted. One that runs out of steps may have up to 50 meV left. The size correction (after Kumagai and Oba) uses a static permittivity of over 200.", "Where Ag has a partly filled d or f shell, its levels are less sure, since its starting structures and spins come from semilocal functionals, and a hybrid too can misplace such a shell.", "Each charge's spin was chosen at a k-point that splits degenerate levels, and in PBEsol unless another came close there, so a higher one may be the true one. Only the nearest neighbours are listed, so longer bonds may be left out.", "The remaining notes are on the crystal's structure and ground state.", "A real form can lie above another if it is made at high pressure or temperature. DFT can also misrank two forms, as r²SCAN puts rutile above anatase, and hcp Co above bcc.", "The gap in r²SCAN is typically 20 to 30% too narrow, by our tests."], "caution": "Some of these results are doubtful; see the notes after them.", "structure": {"cell": {"a": 4.597, "c": 2.954}, "sites": [["Ti", "2a", 0, 0, 0], ["O", "4f", 0.3046, 0.3046, 0]], "relaxed_in": "r²SCAN", "starting_structure": "a measured one from the Crystallography Open Database"}, "values": {"host_band_gap_eV": 4.07, "stable_charges": [1, 0, -1, -2, -3], "transition_levels": [{"charges": "+1/0", "above_valence_band_eV": 0.73, "below_conduction_band_eV": 3.34}, {"charges": "0/-1", "above_valence_band_eV": 0.82, "below_conduction_band_eV": 3.25}, {"charges": "-1/-2", "above_valence_band_eV": 1.5, "below_conduction_band_eV": 2.57}, {"charges": "-2/-3", "above_valence_band_eV": 2.14, "below_conduction_band_eV": 1.93}], "capture_of_a_carrier": {"charge_before": -3, "captures": "hole", "zero_phonon_line_eV": 2.14, "relaxation_energy_eV": 0.82, "mean_phonon_energy_meV": 76, "huang_rhys_factor": 10.9, "classical_barrier_to_nonradiative_capture_eV": 0.52, "emission_peak_if_radiative_eV": 1.31, "emission_width_at_300_K_eV": 0.62}}, "ground_state": {"method": "r²SCAN", "program": "our DFT code", "energy_above_hull_meV_per_atom": 14, "magnetic_order": "none"}, "notes_on_the_results": {"notes": ["VASP then relaxed the perfect cell and five of the defect's structures in DD-RSH-CAM, on the same lattice. The perfect cell's atoms moved by up to 0.01 Å, which gained 0.06 eV, and the defect's structures were given the same moves beforehand. The valence-band top is the perfect cell's highest level, moved by r²SCAN's step from its k-point to the true top. The gap of 4.07 eV is DD-RSH-CAM's by our DFT code on r²SCAN's structure, plus the 0.02 eV by which relaxing widened it at the cell's k-point. DD-RSH-CAM's share of exact exchange falls from 100% at short range to 14% at long range, which is the inverse of the crystal's electronic permittivity, and is half way between at 0.3 Å. Where a band edge is made of d levels whose shell isn't full, DD-RSH-CAM's gap can be far too wide: by 1 to 3 eV in the monoxides from MnO to NiO (Liu et al., 2020, J. Phys.: Condens. Matter 32, 015502). In our tests it is 0.7 eV too wide in TiO₂, whose shell is empty, and in LiCoO₂, whose cobalt has no moment, it is 6.5 eV where HSE06 gives 4.2.", "With r²SCAN, VASP also relaxed the states that are stable or nearly so in a larger supercell, of 192 atoms whose images lie 13.0 Å apart, and corrected them likewise. That changed their energies by 0.00 eV at +1, −0.03 eV at 0, +0.01 eV at −1, +0.07 eV at −2 and +0.16 eV at −3. DD-RSH-CAM wasn't run in that cell, and its energies at those charges are given the same changes.", "As the Fermi level rises through the gap, the defect's charge goes from +1 to 0, then −1, then −2, then −3. (+1/0) lies 0.73 eV above the valence-band top and 3.34 eV below the conduction-band bottom. (0/−1) lies 0.82 eV above the valence-band top and 3.25 eV below the conduction-band bottom. (−1/−2) lies 1.50 eV above the valence-band top and 2.57 eV below the conduction-band bottom. (−2/−3) lies 2.14 eV above the valence-band top and 1.93 eV below the conduction-band bottom.", "Counting from the valence-band top, the study from r²SCAN's energies, in HSE06's gap of 3.4 eV, has (+1/0) at 0.78 eV; (0/−1) at 0.98 eV; (−1/−2) at 1.44 eV; (−2/−3) at 1.86 eV. That puts (+1/0) 2.60 eV, (0/−1) 2.40 eV, (−1/−2) 1.94 eV and (−2/−3) 1.53 eV below HSE06's conduction-band bottom.", "At a charge of −3, it has 6 O at 2.20 to 2.29 Å, where Ti had 6 O at 1.94 to 1.99 Å. At a charge of −2, with one unpaired electron and 52% of the atoms' spin on one Ag, it has 6 O at 2.10 to 2.28 Å, where Ti had 6 O at 1.94 to 1.99 Å. At a charge of −1, with two unpaired electrons and 37% of the atoms' spin on one Ag, it has 6 O at 2.09 to 2.13 Å, where Ti had 6 O at 1.94 to 1.99 Å. At a charge of 0, with one unpaired electron and 76% of the atoms' spin on one Ag and two O, it has 6 O at 2.00 to 2.11 Å, where Ti had 6 O at 1.94 to 1.99 Å. At a charge of +1, it has 6 O at 1.98 Å, where Ti had 6 O at 1.94 to 1.99 Å.", "The defect's own relaxation in DD-RSH-CAM gained 0.03 eV at +1, 0.01 eV at 0, 0.01 eV at −1, 0.04 eV at −2 and 0.11 eV at −3.", "At a charge of −3 the defect can capture a hole from the valence-band top, which frees 2.14 eV. The atoms then move, by 1.4 amu^½ Å in mass-weighted distance, and give 0.82 eV to phonons, so the emission peaks at 1.31 eV. Of that relaxation, 0.29 eV is the correction for the cell's size, mostly for the ions' polarisation beyond it. The motion and its forces are only those within the cell. By the forces that set off that motion, the phonons' mean energy is 76 meV, and so the Huang–Rhys factor is 11. That makes the band 0.59 eV wide at half its height in the cold, and 0.62 eV at 300 K. The two states' parabolas cross 0.52 eV up, which is the classical barrier to capture without light. Any error in DD-RSH-CAM's gap passes into these energies. Stiff modes rule the phonons' mean energy, so the Huang–Rhys factor is a lower bound. This isn't the light of a transition within Ag's own d or f shells, which wasn't calculated. This hybrid's light wasn't checked against measurement.", "In r²SCAN another spin lay about as low at a charge of −1. The hybrid may not have been run with that spin, so such a charge may be more stable than it seems here.", "The charge 0 is stable by only 0.04 eV, which is within this method's error, so it may not be stable at all.", "The functionals r²SCAN, HSE06 and DD-RSH-CAM agree that this defect can turn positive (a donor level) or negative (an acceptor level), and that it is stable at a charge of +1, 0, −1, −2 and −3. A level counts here however deep it is, and needn't dope the crystal. Of the levels that can be compared, (0/−1) differs most: r²SCAN, HSE06 and DD-RSH-CAM put it 29%, 24% and 20% of the way up their gaps, and differ by 9% of the gap. These results aren't independent: each hybrid starts from r²SCAN's structures and spins and tries no other charge, and r²SCAN takes HSE06's band edges.", "Across a series of dopants on Ti's site in this crystal, r²SCAN, HSE06 and DD-RSH-CAM mostly agree on the trend of the levels that all three give as values. Among 10 dopants, 41 pairs of those levels have the same charges and lie at least 5% of the gap apart in some functional, and all three put 37 of these pairs in the same order. That leaves out any level that one of them doesn't settle, on which they may agree less. On whether a dopant can turn positive, negative, both or neither anywhere in the gap, they agree for 12 of the 13 whose stable charges all three give.", "The remaining notes are on the crystal's structure and ground state.", "The crystal lies 14 meV per atom above another structure of this formula, a measured one (COD 7206075) in space group I4_1/amd."]}, "run_times": {"this_property": ["Our DFT code, r²SCAN DFPT permittivity and Born charges with their ground state (6 atoms, 216 k-points, further k-points of its own for the field's response): 11 s on 4 vCPUs (AMD EPYC).", "Our DFT code, RPA@r²SCAN dielectric matrix at one q-point with its ground state (6 atoms, 8 k-points, 560 empty bands, 150 eV screening cutoff): 6 s on 4 vCPUs (AMD EPYC).", "Our DFT code, DD-RSH-CAM single point (6 atoms, 200 k-points): 11 s on 16 vCPUs (AMD EPYC).", "Our DFT code, DD-RSH-CAM's screened stand-in single point with band energies (6 atoms, 200 k-points, bands at 3 k-points): 23 s on 16 vCPUs (AMD EPYC).", "Our DFT code, r²SCAN single point (6 atoms, 144 k-points): 5 s on 4 vCPUs (AMD EPYC).", "Our DFT code, HSE06 single point with band energies (6 atoms, 200 k-points, bands at 3 k-points): 17 s on 16 vCPUs (AMD EPYC).", "Our DFT code, r²SCAN single point with band energies (6 atoms, 490 k-points, bands at 4 k-points): 9 s on 4 vCPUs (Intel Xeon).", "Our DFT code, r²SCAN DFPT Γ-point phonons, permittivity and Born charges with their ground state (6 atoms, 216 k-points, further k-points of its own for the field's response): 23 s on 4 vCPUs (AMD EPYC).", "Our DFT code, r²SCAN DFPT Γ-point phonons with their ground state (6 atoms, 882 k-points): 14 s on 16 vCPUs (AMD EPYC).", "pydefect, finite-size charge corrections, 35 runs: 1 to 3 s each on 4 vCPUs, summing to 80 s.", "Its runs, timed or not, include those on the perfect crystal, and the semilocal search for the defect's structures."]}}